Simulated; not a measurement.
{"formula": "MoSi2O6", "space_group": "C2/c", "property": "magnetic ground state among collinear orders", "method": {"name": "r²SCAN+U (U = 2.7 eV on Mo)", "program": "dft", "known_error": "On oxides and halides with a U in our tests, it told rightly whether a magnet has a net moment or is an antiferromagnet in 158 of 184, missed measured ordered moments by 0.3 μB on average, and gave an order to 10 of 11 that really have none. Its competing phases and elements may have used one too. Put on one zero, their energies agreed within 0.13 meV per atom in nine of ten, but about one magnetic run in fifty ended in another state."}, "notes": ["The moments are spins alone, and a site's is that within a sphere whose radius is about 0.4 of its atom's shortest bond. That holds only a third to three quarters of a 4d or 5d ion's spin.", "A label such as O2 counts that element's sites, in the structure's order.", "The gap in r²SCAN+U may be too narrow, but a U on Mo or W can also open a gap in a crystal that is really a metal."], "caution": "Some of these results are doubtful; see the notes after them.", "values": {"magnetic_order": "ferromagnetic", "kind_of_order_is_decided_in_this_method": false, "net_moment_μB_per_formula_unit": 2.0, "magnetisation_T": 0.21, "site_moments_μB": {"Mo": 1.09, "O2": 0.04}, "list_of_orders": [{"order": "parallel spins", "energy_meV_per_magnetic_atom": 0}, {"order": "spins opposed in none of the Mo–Mo pairs at 3.31 Å and half at 5.32 Å", "energy_meV_per_magnetic_atom": 0.7}, {"order": "spins opposed in none of the Mo–Mo pairs at 3.31 Å and all at 5.32 Å", "energy_meV_per_magnetic_atom": 1.3}, {"order": "spins opposed in 1/4 of the Mo–Mo pairs at 3.31 Å and 1/4 at 5.32 Å", "energy_meV_per_magnetic_atom": 2.4}, {"order": "spins opposed in all of the Mo–Mo pairs at 3.31 Å and none at 5.32 Å", "energy_meV_per_magnetic_atom": 7.8}]}, "structure": {"cell": {"a": 9.721, "b": 9.066, "c": 5.367, "beta": 110.74}, "sites": [["Mo", "4e", 0, 0.107, 0.25], ["Si", "8f", 0.1939, 0.4188, 0.2473], ["O", "8f", 0.1233, 0.0643, 0.6337], ["O", "8f", 0.1399, 0.2508, 0.2092], ["O", "8f", 0.1386, 0.498, 0.4642]], "relaxed_in": "r²SCAN+U (U = 2.7 eV on Mo)", "starting_structure": "a calculated one from the Alexandria database"}, "ground_state": {"method": "r²SCAN+U", "program": "dft", "energy_above_hull_meV_per_atom": 85}, "notes_on_the_results": {"notes": ["A second start reached a lower form with another magnetic state, so the kind of order isn't decided.", "By their coarse meshes of k-points, the list's energies can be several meV off.", "Started from a learned potential's guess instead, DFT relaxes the crystal into another form, with space group C2/c and 11.98 Å³ per atom, which is 5 meV per atom lower. That form is antiferromagnetic, with moments of up to 1.04 μB within atomic spheres.", "Another structure of this formula, one from the Materials Project in space group C2/c too but with its atoms arranged differently, lies 5 meV per atom below the crystal.", "This is the lowest state found from 12 collinear starts. The list's distances and energies, per Mo, are from rougher runs with fewer k-points, on the structure relaxed from parallel spins. With the full k-points, and relaxed only where that promised a gain, the best other state lies 0.7 meV per Mo higher. The list leaves out further states, from +4.0 up.", "The electrons with a U may settle in several states, and this is the lowest that a search found in this cell.", "A U works against bonds between atoms of Mo or W, and favours moments in their place: in our tests with r²SCAN, it removed the pairs of MoO₂'s measured structure, and took the real La₂Mo₂O₇ from 9 to 67 meV per atom above the hull. Here such atoms have moments and lie near enough to bond, so those moments, the structure and any gap may be false, and the crystal may seem more stable than it is."]}}